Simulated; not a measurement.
{"formula": "Li3LuSb2", "space_group": "P-3m1", "property": "electric field gradients and quadrupole couplings", "method": {"name": "r²SCAN", "program": "dft", "known_error": "In our tests on 74 crystals, 83 quadrupole couplings of various elements lay typically 10% from the measured ones, and within 25% four times in five, though small ones can be far off."}, "notes": ["The gradients are for atoms at rest. Vzz is the tensor's principal value of largest size. A coupling is the size of eQVzz/h, for the isotope's tabulated quadrupole moment Q (Stone, IAEA, INDC(NDS)-0833, 2021). A site's number counts its element's sites in the structure's order.", "Spin–orbit coupling is left out, which can move the gradients at and beside Lu and Sb. In our tests it moved some heavy elements' by next to nothing, and Bi's in Bi₂Se₃ by over half."], "caution": "The crystal's structure or ground state is in some doubt; see the notes after the results.", "structure": {"cell": {"a": 4.496, "c": 7.077}, "sites": [["Li", "1a", 0, 0, 0], ["Li", "2d", "1/3", "2/3", 0.1489], ["Lu", "1b", 0, 0, 0.5], ["Sb", "2d", "1/3", "2/3", 0.7437]], "relaxed_in": "r²SCAN", "starting_structure": "a calculated one, made by putting other elements into a structure from the Materials Project or the Crystallography Open Database and relaxing it with the learned potential PET-OMat"}, "values": {"sites": {"Li1": {"Vzz_1e21_V_per_m2": -0.026, "asymmetry": 0.0, "isotope": "7Li", "quadrupole_coupling_size_MHz": 0.025, "highest_NQR_line_MHz": 0.013}, "Li2": {"Vzz_1e21_V_per_m2": 0.008, "asymmetry": 0.0, "isotope": "7Li", "quadrupole_coupling_size_MHz": 0.0078, "highest_NQR_line_MHz": 0.0039}, "Lu": {"Vzz_1e21_V_per_m2": -2.8, "asymmetry": 0.0, "isotope": "175Lu", "quadrupole_coupling_size_MHz": 236, "highest_NQR_line_MHz": 50.6}, "Sb": {"Vzz_1e21_V_per_m2": 0.0}}}, "ground_state": {"method": "r²SCAN", "program": "dft", "energy_above_hull_meV_per_atom": 0, "magnetic_order": "none"}, "notes_on_the_results": {"notes": ["At Sb, Vzz is under 0.005 in size, and is counted as zero.", "The remaining notes are on the crystal's structure and ground state.", "In r²SCAN, a gap as narrow as this crystal's is often half the real one, or less."]}, "run_times": {"this_property": ["r²SCAN single point with electric field gradients (6 atoms, 3,600 k-points): 20 s on 16 vCPUs (Intel Xeon).", "r²SCAN single point with electric field gradients (6 atoms, 1,728 k-points): 29 s on 4 vCPUs (Intel Xeon).", "Together these used 7.3 vCPU-minutes."]}}